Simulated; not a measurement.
{"subject": "A step of wet etching: the Si–O bond of Si(OH)₂–O in the ring Si(OH)₂O(Si(OH)₂O), attacked in water by HF₂⁻, with 3 further water molecules", "context": "The cluster is a free molecule that stands for one site of strained SiO₂, with no lattice to hold it. The etchant is met in buffered and dilute HF. Clusters and etchants are crossed systematically, so this needn't be a workable etch, and one step's rate isn't a film's etch rate.", "cluster_smiles": "O[Si]1(O)O[Si:1](O)(O)[O:2]1", "etchant_smiles": "[F-:3].F", "numbered_atoms": "1 is the centre, 2 leaves it, and 3 or an atom like it attacks. Protons on N, O, S and halogens are free to move, so the names are of the starting forms.", "total_charge": -1, "method": {"search": "A learned potential (OrbMol-v2), with a correction for the solvent that we fitted to DFT, searched at random for the complexes, intermediates and saddles, with protons passing directly or by way of the other molecules. It kept only paths on which the named etchant breaks the named bond, though a water may bind the centre too, and which leave the cluster's other bonds whole. So an attack by another of the molecules, on another bond or on a capping group may be faster. Most of that search ran on a quicker network that we taught to copy the potential, which then refined the lowest. All structures are closed shells, so no path by way of radicals, or of the solid's own electrons and holes, was searched.", "structures_and_vibrations": "B3LYP-D4 in PySCF, in a C-PCM continuum of water with SMD's radii (but at least 2 Å for metals), then converged the lowest candidates, followed each saddle downhill to both its ends by relaxations in short steps, and gave the vibrations, by differences of its forces. Its basis is def2-SVP on H to F, and def2-TZVP on heavier atoms without the main groups' f functions, with diffuse functions on N, chalcogens and halogens. Every structure, vibration and energy here is from DFT or beyond. ", "energies": "Final energies are single points by PySCF, in the def2-TZVPD basis with density fitting, in SMD's continuum of water at 25 °C, with SMD18's radii for Br and I and at least 2 Å for each metal. Elements past Kr have def2's scalar-relativistic core potentials, and there is no other relativity, no spin–orbit coupling and no counterpoise correction. The second continuum is C-PCM, with 1.2 times the van der Waals radii (1.32 Å for H, and at least 2.4 Å for metals) and no surface tensions. The values in a vacuum are on the same structures. There most ions with two or more negative charges don't bind their last electrons, which only the basis holds in. CCSD(T) is a composite estimate of its basis limit in a vacuum, with ωB97M-V's solvation energy added: Hartree–Fock in quadruple zeta, MP2's correlation extrapolated from triple and quadruple zeta (both by PySCF), and Psi4's DLPNO-CCSD(T) less its local MP2 in triple zeta, with its normal cut-offs, but for a tight one on pairs and looser ones on triples. The bases are jun-cc-pV(n+d)Z for H, B to F and Al to Cl, cc-pwCVnZ for the d block, and aug-cc-pwCVnZ less its highest diffuse shell for the heavier p block, with core potentials from Cu on. The d block's outer cores and the heavier p block's d shells are correlated, and other cores are frozen. On 14 small reactions of ours, the local approximation was 0.014 eV (0.6% of their mean size) from canonical CCSD(T) on average, and at most 0.04 eV (3%), and bound every complex a little too weakly.", "charges_and_bond_orders": "Charges, Wiberg's bond orders (both in intrinsic atomic orbitals) and frontier levels are ωB97M-V's in SMD. Atoms are numbered by their lines in that point's own structure, and angles are in degrees.", "free_energies": "A free energy adds to each method's energy the zero-point and thermal terms of a rigid rotor and harmonic oscillator, with Grimme's free-rotor entropy for soft modes, at 1 mol/L. Each state is the lowest arrangement that was found for it, with no symmetry number or entropy of conformers, so values are for one bond. Changes of conformer and of hydrogen bonds, the moves of protons away from an intermediate's centre or within the reactants' and products' complexes, and a metal's uptake of water are all taken to be fast.", "barriers_and_rates": "The barrier is the largest rise in free energy along the path, from the separate reactants, their complex, or any intermediate that is reached before that rise's top. B3LYP-D4, with estimated thermal terms, judges which minima off the path are so reached. But where such a minimum seemed deep enough to raise the barrier, and its way in lay within about 30 kJ/mol of that top, ωB97M-V at 25 °C settles it for all methods. Every method's barrier is along the path that is lowest by ωB97M-V, which needn't be its own lowest. Rates are Eyring's, with no tunnelling or recrossing. The continuum is that of pure water at 25 °C at every temperature, which is a rough stand-in for a hot or concentrated bath, and its own entropy is counted in the energy. Bringing molecules together costs a gas's entropy here, so a barrier from the separate reactants probably grows too fast with temperature, by roughly 15 kJ/mol in 100 K, and these rates give no reliable activation energy."}, "known_errors": "These calculations missed their check against measurements, in every method. On 31 measured rates of molecules in water, ωB97M-V's barriers are 13 kJ/mol (17%) off on average, which is over a hundredfold in rate. It orders 49 of 53 clearly different pairs of molecules' rates rightly, but its differences are about as far off as the measured ones are large. Against 19 etch rates of Si, Ge and their compounds, each taken as one site's barrier, it's 27 kJ/mol (30%) off, and orders only 16 of 21 clear pairs rightly, so it doesn't predict selectivities. Its 22 activation energies are 30 kJ/mol (51%) too low on average. No molecule tested an oxidation, fluoride's attack on Si, or any bond of Si or Ge but Si–O, and nothing tested HfO₂, ZrO₂, a low-k film or any III–V compound but AlN. For Si–O bonds, ωB97M-V's barriers are 13 kJ/mol (19%) too high on average for four methylsiloxanes with H₃O⁺ and OH⁻, but 30 (30%) too low against six etch rates of silica. In our own tests, three new searches in place of the one, with an earlier and less thorough way of following them up, moved 102 barriers by 4 kJ/mol (6%) on average, 13 of them by over 10, and by at most 26. Converging and vibrating the structures again in a triple-zeta basis on every atom moved 21 smaller cases' barriers by 1.2 kJ/mol (1.4%) on average, and by at most 4. The forces leave out the grid's response. Adding it, on a finer grid, moved 34 structures' free energies by 0.3 kJ/mol on average (0.4% of a typical barrier), and by at most 3.", "separate_reactants": {"about": "The zero of every level is the cluster alone at 1 mol/L, and the etchant together with its waters at 1 mol/L, each in the continuum. The etchant's waters are arranged as in a further search, for forms with fewer hydrogen bonds, whose softer vibrations lower the free energy. ", "cluster": {"centre": "Si5", "centre's_charge": 1.97, "centre's_neighbours": [{"atoms": "Si5–O8", "group": "O(Si), which leaves", "length_ang": 1.678, "bond_order": 0.66, "charge": -1.06, "hydrogen_bonds_accepted": 0}, {"atoms": "Si5–O4", "group": "O(Si)", "length_ang": 1.677, "bond_order": 0.66, "charge": -1.06, "hydrogen_bonds_accepted": 0, "angle_from_the_leaving_atom": 88}, {"atoms": "Si5–O6", "group": "OH", "length_ang": 1.614, "bond_order": 0.8, "charge": -0.89, "hydrogen_bonds_accepted": 0, "angle_from_the_leaving_atom": 116}, {"atoms": "Si5–O7", "group": "OH", "length_ang": 1.614, "bond_order": 0.8, "charge": -0.89, "hydrogen_bonds_accepted": 0, "angle_from_the_leaving_atom": 116}], "highest_filled_eV": -11.492, "lowest_empty_eV": 0.429}, "etchant_with_its_waters": {"molecules": "HF₂⁻ + 3 H₂O", "highest_filled_eV": -11.33, "imaginary_modes_counted_as_real_per_cm": ["52i"]}}, "mechanism": "associative: the centre takes a new group, and the bond breaks afterwards", "lowest_path_found": [{"point": "the reactants' complex", "molecules": "Si₂H₄O₆ + HF₂⁻ + 3 H₂O", "free_energy_at_25_C_kJ_per_mol": {"ωB97M-V": 4.7, "PBE0-D3(BJ)": -4.9, "r²SCAN-D4": -5.9, "LC-ωPBE-D3(BJ)": 6.2, "ωB97M-V in C-PCM": -1.8}, "energy_without_thermal_terms_by_ωB97M-V_kJ_per_mol": -72.6, "centre": "Si5", "centre's_charge": 1.93, "centre's_neighbours": [{"atoms": "Si5–O8", "group": "O(Si), which leaves", "length_ang": 1.684, "bond_order": 0.65, "charge": -1.07, "hydrogen_bonds_accepted": 0}, {"atoms": "Si5–O4", "group": "O(Si)", "length_ang": 1.686, "bond_order": 0.65, "charge": -1.07, "hydrogen_bonds_accepted": 0, "angle_from_the_leaving_atom": 88}, {"atoms": "Si5–O6", "group": "OH", "length_ang": 1.607, "bond_order": 0.83, "charge": -0.93, "hydrogen_bonds_accepted": 0, "angle_from_the_leaving_atom": 117}, {"atoms": "Si5–O7", "group": "OH", "length_ang": 1.61, "bond_order": 0.82, "charge": -0.93, "hydrogen_bonds_accepted": 0, "angle_from_the_leaving_atom": 114}]}, {"point": "saddle 1", "what": "Between the two ends of its descents, Si5–F10 forms.", "unstable_mode_per_cm": "128i", "that_mode_mostly_changes": ["Si5–F10"], "free_energy_at_25_C_kJ_per_mol": {"ωB97M-V": 21.4, "PBE0-D3(BJ)": 21.6, "r²SCAN-D4": 12.6, "LC-ωPBE-D3(BJ)": 29.3, "ωB97M-V in C-PCM": 15.2}, "energy_without_thermal_terms_by_ωB97M-V_kJ_per_mol": -60.3, "centre": "Si5", "centre's_charge": 1.91, "centre's_neighbours": [{"atoms": "Si5–O8", "group": "O(Si), which leaves", "length_ang": 1.68, "bond_order": 0.67, "charge": -1.05, "hydrogen_bonds_accepted": 0}, {"atoms": "Si5–O4", "group": "O(Si)", "length_ang": 1.708, "bond_order": 0.61, "charge": -1.07, "hydrogen_bonds_accepted": 0, "angle_from_the_leaving_atom": 87}, {"atoms": "Si5–O6", "group": "OH", "length_ang": 1.639, "bond_order": 0.74, "charge": -0.88, "hydrogen_bonds_accepted": 1, "angle_from_the_leaving_atom": 118}, {"atoms": "Si5–O7", "group": "OH", "length_ang": 1.618, "bond_order": 0.8, "charge": -0.92, "hydrogen_bonds_accepted": 0, "angle_from_the_leaving_atom": 119}, {"atoms": "Si5–F10", "group": "F", "length_ang": 2.395, "bond_order": 0.14, "charge": -0.62, "hydrogen_bonds_accepted": 1, "angle_from_the_leaving_atom": 80}]}, {"point": "intermediate 1", "what": "an adduct", "molecules": "Si₂H₄O₆F⁻ + HF + 3 H₂O", "free_energy_at_25_C_kJ_per_mol": {"ωB97M-V": -32.6, "PBE0-D3(BJ)": -33.8, "r²SCAN-D4": -41.8, "LC-ωPBE-D3(BJ)": -26.3, "ωB97M-V in C-PCM": -42.7}, "energy_without_thermal_terms_by_ωB97M-V_kJ_per_mol": -123.0, "centre": "Si5", "centre's_charge": 1.93, "centre's_neighbours": [{"atoms": "Si5–O8", "group": "O(Si), which leaves", "length_ang": 1.861, "bond_order": 0.42, "charge": -0.99, "hydrogen_bonds_accepted": 1}, {"atoms": "Si5–O4", "group": "O(Si)", "length_ang": 1.701, "bond_order": 0.64, "charge": -1.06, "hydrogen_bonds_accepted": 0, "angle_from_the_leaving_atom": 81}, {"atoms": "Si5–O6", "group": "OH", "length_ang": 1.671, "bond_order": 0.69, "charge": -0.88, "hydrogen_bonds_accepted": 1, "angle_from_the_leaving_atom": 90}, {"atoms": "Si5–O7", "group": "OH", "length_ang": 1.676, "bond_order": 0.68, "charge": -0.89, "hydrogen_bonds_accepted": 1, "angle_from_the_leaving_atom": 89}, {"atoms": "Si5–F9", "group": "F", "length_ang": 1.691, "bond_order": 0.53, "charge": -0.64, "hydrogen_bonds_accepted": 0, "angle_from_the_leaving_atom": 174}]}, {"point": "saddle 2", "what": "Between the two ends of its descents, Si5–O8 breaks and H18 moves from F10 to O8.", "unstable_mode_per_cm": "189i", "that_mode_mostly_changes": ["Si5–O8", "O8–H18", "F10–H18"], "free_energy_at_25_C_kJ_per_mol": {"ωB97M-V": -29.4, "PBE0-D3(BJ)": -30.1, "r²SCAN-D4": -40.5, "LC-ωPBE-D3(BJ)": -21.8, "ωB97M-V in C-PCM": -38.4}, "energy_without_thermal_terms_by_ωB97M-V_kJ_per_mol": -112.9, "centre": "Si5", "centre's_charge": 1.95, "centre's_neighbours": [{"atoms": "Si5–O8", "group": "O(Si), which leaves", "length_ang": 2.168, "bond_order": 0.25, "charge": -0.99, "hydrogen_bonds_accepted": 1}, {"atoms": "Si5–O4", "group": "O(Si)", "length_ang": 1.672, "bond_order": 0.67, "charge": -1.03, "hydrogen_bonds_accepted": 1, "angle_from_the_leaving_atom": 76}, {"atoms": "Si5–O6", "group": "OH", "length_ang": 1.653, "bond_order": 0.71, "charge": -0.88, "hydrogen_bonds_accepted": 1, "angle_from_the_leaving_atom": 87}, {"atoms": "Si5–O7", "group": "OH", "length_ang": 1.642, "bond_order": 0.76, "charge": -0.91, "hydrogen_bonds_accepted": 0, "angle_from_the_leaving_atom": 87}, {"atoms": "Si5–F9", "group": "F", "length_ang": 1.647, "bond_order": 0.56, "charge": -0.62, "hydrogen_bonds_accepted": 0, "angle_from_the_leaving_atom": 172}], "other_changing_bonds": [{"atoms": "O8–H18", "length_ang": 1.237, "bond_order": 0.39}, {"atoms": "F10–H18", "length_ang": 1.111, "bond_order": 0.43}]}, {"point": "the products' complex", "molecules": "Si₂H₅O₆F + F⁻ + 3 H₂O", "free_energy_at_25_C_kJ_per_mol": {"ωB97M-V": -91.1, "PBE0-D3(BJ)": -93.1, "r²SCAN-D4": -104.8, "LC-ωPBE-D3(BJ)": -82.3, "ωB97M-V in C-PCM": -99.5}, "energy_without_thermal_terms_by_ωB97M-V_kJ_per_mol": -182.0, "centre": "Si5", "centre's_charge": 2.0, "centre's_neighbours": [{"atoms": "Si5–O8", "group": "OH(Si), which leaves", "length_ang": 3.451, "bond_order": 0, "charge": -0.93, "hydrogen_bonds_accepted": 1}, {"atoms": "Si5–O4", "group": "O(Si)", "length_ang": 1.624, "bond_order": 0.72, "charge": -1.03, "hydrogen_bonds_accepted": 0}, {"atoms": "Si5–O6", "group": "OH", "length_ang": 1.625, "bond_order": 0.77, "charge": -0.94, "hydrogen_bonds_accepted": 0}, {"atoms": "Si5–O7", "group": "OH", "length_ang": 1.615, "bond_order": 0.8, "charge": -0.96, "hydrogen_bonds_accepted": 0}, {"atoms": "Si5–F9", "group": "F", "length_ang": 1.607, "bond_order": 0.62, "charge": -0.59, "hydrogen_bonds_accepted": 0}]}], "barrier": {"at_25_C_kJ_per_mol": {"ωB97M-V": 21.4, "PBE0-D3(BJ)": 26.6, "r²SCAN-D4": 18.5, "LC-ωPBE-D3(BJ)": 29.3, "ωB97M-V in C-PCM": 16.9}, "range_over_the_methods_kJ_per_mol": 12.4, "that_range_as_percent_of_ωB97M-V's_barrier": 58, "by_ωB97M-V_it_runs": "from the separate reactants to saddle 1", "its_parts_by_ωB97M-V_kJ_per_mol": {"energy_in_a_vacuum": -104.2, "the_continuum": 43.9, "zero_point_energy": 14.4, "thermal_enthalpy": -9.0, "minus_T_times_entropy": 76.4}, "the_same_rise_by_the_structures'_B3LYP-D4_kJ_per_mol": 13.3}, "rates": [{"celsius": 25, "barrier_by_ωB97M-V_kJ_per_mol": 21.4, "log10_of_the_rate_per_second_with_1_mol_per_L_of_etchant": {"ωB97M-V": 9.0, "PBE0-D3(BJ)": 8.1, "r²SCAN-D4": 9.6, "LC-ωPBE-D3(BJ)": 7.7, "ωB97M-V in C-PCM": 9.8}, "log10_of_the_dilute_rate_constant_from_the_separate_reactants_by_ωB97M-V_L_per_mol_s": 9.0}, {"celsius": 80, "barrier_by_ωB97M-V_kJ_per_mol": 34.6, "log10_of_the_rate_per_second_with_1_mol_per_L_of_etchant": {"ωB97M-V": 7.7, "PBE0-D3(BJ)": 7.7, "r²SCAN-D4": 9.1, "LC-ωPBE-D3(BJ)": 6.6, "ωB97M-V in C-PCM": 8.7}}], "net_reaction": {"about": "That bond's reaction with the neutral reagent, between separate molecules in the continuum with no explicit water, each at 1 mol/L but for water, which is pure. Against eight measured equilibria, ωB97M-V's net reactions are 28 kJ/mol (109%) too favourable for the four in which HF replaces a borate's OH, and 6 (47%) off on average for the rest. Against the NBS tables (Wagman et al., J. Phys. Chem. Ref. Data 11, Suppl. 2, 1982), ωB97M-V in SMD hydrates a lone HF 14 kJ/mol (43%) too weakly, and a water 4 kJ/mol (16%) too strongly, which by itself makes the side with HF too high.", "smiles": "F + O[Si]1(O)O[Si](O)(O)O1 >> O[Si](O)(O)O[Si](O)(O)F", "free_energy_at_25_C_kJ_per_mol": {"ωB97M-V": -111.8, "PBE0-D3(BJ)": -108.5, "r²SCAN-D4": -116.9, "LC-ωPBE-D3(BJ)": -107.9, "CCSD(T)": -114.0, "ωB97M-V in C-PCM": -112.1}, "energy_without_thermal_terms_by_ωB97M-V_kJ_per_mol": -146.2}, "starts_in_the_search": 8850, "series": ["Rings of O and Si(OH)₂, in which what changes is the ring's size", "Si(OH)₂–O in the ring Si(OH)₂O(Si(OH)₂O) with each etchant"], "structures_ang": {"the separate cluster": ["O 1.594 0.560 -1.748", "Si 0.501 0.804 -0.583", "O 0.276 2.393 -0.418", "O 0.780 -0.010 0.857", "Si -0.673 -0.838 0.728", "O -0.571 -2.446 0.640", "O -1.752 -0.583 1.901", "O -0.947 -0.028 -0.715", "H 1.903 -0.333 -1.968", "H 0.868 3.029 -0.848", "H 0.028 -2.868 0.005", "H -2.009 0.319 2.148"], "the reactants' complex": ["O -0.250 1.112 2.237", "Si 0.110 -0.100 1.245", "O 0.690 -1.282 2.176", "O 1.067 0.266 -0.090", "Si -0.167 -0.152 -1.159", "O -0.677 1.047 -2.099", "O 0.127 -1.402 -2.131", "O -1.121 -0.522 0.179", "F -1.480 5.238 -2.521", "F -1.025 3.374 -1.161", "O 0.490 -3.799 -1.096", "O 2.102 -3.302 1.094", "O -1.633 3.166 1.367", "H -0.769 1.907 1.901", "H 1.197 -2.035 1.776", "H -0.814 1.971 -1.725", "H 0.267 -2.313 -1.736", "H -1.286 4.436 -1.938", "H 1.061 -3.687 -0.300", "H -0.348 -4.151 -0.758", "H 2.252 -4.048 1.698", "H 2.989 -3.012 0.823", "H -1.373 3.987 1.811", "H -1.407 3.300 0.408"], "saddle 1": ["O -0.016 2.820 0.085", "Si -0.953 1.535 0.337", "O -2.492 2.039 0.270", "O -0.627 0.579 1.661", "Si -0.333 -0.786 0.677", "O -1.531 -1.803 1.146", "O 1.164 -1.324 0.972", "O -0.604 0.216 -0.644", "F 1.297 -1.794 -2.608", "F -0.292 -2.411 -1.082", "O -3.928 -0.185 0.955", "O 2.527 2.258 -0.405", "O 2.853 -0.444 -0.932", "H 0.957 2.640 -0.084", "H -3.140 1.326 0.513", "H -1.574 -2.624 0.630", "H 1.883 -1.030 0.354", "H 0.514 -2.100 -1.879", "H -3.224 -0.853 1.092", "H -4.364 -0.106 1.818", "H 3.082 2.409 0.375", "H 2.647 1.302 -0.622", "H 3.771 -0.755 -0.962", "H 2.382 -0.907 -1.669"], "intermediate 1": ["O -0.193 0.367 -2.889", "Si 0.481 0.005 -1.454", "O 1.475 -1.233 -1.736", "O 1.134 1.316 -0.667", "Si 0.051 1.369 0.644", "O 0.296 0.471 2.032", "O -1.432 2.115 0.413", "O -0.599 -0.148 -0.216", "F 0.770 2.754 1.297", "F -1.843 -2.029 0.556", "O -2.174 2.131 -2.276", "O 2.507 -2.533 0.321", "O 0.507 -2.258 2.141", "H -0.935 1.023 -2.814", "H 1.904 -1.702 -0.960", "H 0.463 -1.272 2.167", "H -1.472 3.022 0.754", "H -1.325 -1.198 0.216", "H -2.029 2.156 -1.300", "H -3.052 1.737 -2.389", "H 0.691 0.965 2.765", "H 3.286 -2.099 0.701", "H -0.316 -2.493 1.673", "H 1.804 -2.467 1.022"], "saddle 2": ["O -0.621 0.780 -3.204", "Si -0.274 0.213 -1.711", "O 0.476 -1.186 -2.000", "O 0.629 1.294 -0.807", "Si -0.369 1.713 0.467", "O -0.460 0.669 1.745", "O -1.629 2.734 0.205", "O -1.502 0.239 -0.648", "F 0.628 2.835 1.146", "F -2.726 -1.630 0.073", "O 3.007 0.137 0.295", "O 1.638 -2.293 0.094", "O -0.579 -2.103 1.719", "H -1.157 1.584 -3.275", "H 0.912 -1.664 -1.230", "H -0.495 -1.129 1.822", "H -2.395 2.320 -0.220", "H -2.163 -0.735 -0.269", "H 3.142 0.548 1.162", "H 2.283 0.654 -0.116", "H -0.030 0.986 2.555", "H 2.179 -1.503 0.326", "H -1.372 -2.175 1.146", "H 0.878 -2.288 0.727"], "the products' complex": ["O -1.665 -1.652 -1.529", "Si -0.782 -0.350 -1.123", "O -1.049 0.767 -2.265", "O -1.252 0.210 0.356", "Si -0.683 0.552 1.839", "O 0.266 1.870 1.829", "O -0.025 -0.747 2.538", "O 0.828 -0.674 -1.012", "F -1.936 0.979 2.750", "F 1.078 -2.334 0.917", "O 0.175 3.119 -1.790", "O 2.014 1.726 -0.253", "O -0.950 -3.722 0.041", "H -1.501 -2.471 -0.985", "H -0.649 1.669 -2.128", "H 0.984 1.899 1.146", "H 0.438 -1.422 1.939", "H 1.056 -1.349 -0.300", "H 0.917 2.780 -1.239", "H -0.345 3.679 -1.193", "H 1.828 0.818 -0.589", "H 2.976 1.803 -0.172", "H -0.157 -3.276 0.449", "H -1.565 -3.872 0.775"]}, "run_times": ["search by a learned potential (OrbMol-v2) plus a model of solvation (24 atoms): 568 s on 32 vCPUs (AMD EPYC).", "convergence of saddles, with the descents to their ends, by B3LYP-D4 in C-PCM water, in PySCF, 2 runs (24 atoms): 571 to 669 s each on 8 vCPUs (Intel Xeon).", "relaxation of the lowest candidates by B3LYP-D4 in C-PCM water, in PySCF, 4 runs (14 to 24 atoms): 283 to 477 s each on 8 vCPUs (AMD EPYC, Intel Xeon).", "vibrations by B3LYP-D4 in C-PCM water, in PySCF, 7 runs (12 to 24 atoms): 85 to 872 s each on 16 vCPUs (AMD EPYC).", "search by a learned potential (OrbMol-v2) plus a model of solvation, 3 runs (12 to 14 atoms): 83 to 333 s each on 16 vCPUs (AMD EPYC, Intel Xeon).", "relaxation of the lowest candidates by B3LYP-D4 in C-PCM water, in PySCF, 3 runs (2 to 12 atoms): 12 to 183 s each on 4 vCPUs (AMD EPYC, Intel Xeon).", "vibrations by B3LYP-D4 in C-PCM water, in PySCF, 2 runs (2 to 12 atoms): 7 to 189 s each on 4 vCPUs (AMD EPYC).", "search by a learned potential (OrbMol-v2) plus a model of solvation (2 atoms): 11 s on 4 vCPUs (AMD EPYC).", "def2-TZVPD single points in PySCF, in four functionals in SMD water, and in ωB97M-V also in C-PCM and a vacuum, 9 runs (2 to 24 atoms): 11 to 1,022 s each on 4 vCPUs (AMD EPYC, Intel Xeon)."]}